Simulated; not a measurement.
{"formula": "Mn2Ni9As", "space_group": "P4/mmm", "property": "orbital make-up of the electronic states", "method": {"name": "r²SCAN, with Löwdin's projections of the states", "program": "our DFT code", "known_error": "In our tests on 61 crystals, our DFT code and VASP agreed within 0.05 eV on a centre and 1 point on a share nine times in ten, but another choice of orbitals often changes a share by 10 to 60% of itself, and typically moves a centre by 0.1 eV, or by 0.3 for an early metal's d and 0.7 for a metal's p."}, "notes": ["Our DFT code projects the states on free atoms' orbitals, made orthogonal by Löwdin's method, and our own script averages over energy, so counts and shares are approximate.", "A shell's centre is the mean energy of the middle 80% of its filled states, over all its element's atoms, and its marks are the means around their 10% and 90% points. Its count includes its share of the bonds, so a formally empty shell has one too.", "Energies are from the Fermi level, and states are counted down to −12 eV, or −17 for As 4s and As 4p. A shell may have gaps between its marks, so its centre is a mean and needn't be a level. Weight in a distant band can pull a mark far out, and the centre too.", "Densities of states are of both spins, and are converged to about 5%, except beside narrow peaks and in dips. Those at the Fermi level are averaged over about 0.1 eV, so beside a steep edge they take in its tail.", "The rest of the states lies in shells that aren't named, such as most elements' outer s, or in no orbital, as between the atoms. Most metals' empty p shells aren't projected on, so their neighbours' counts and shares take in part of that weight.", "The remaining notes are on the crystal's structure and ground state.", "r²SCAN can give a metal moments that are too large, or that the real one lacks, and can choose the wrong order."], "values": {"filled_shells": {"Mn 3d": {"electrons_per_atom": 5.7, "centre_eV": -2.65, "lower_mark_eV": -4.6, "upper_mark_eV": -0.8}, "Ni 3d": {"electrons_per_atom": 8.8, "centre_eV": -2.19, "lower_mark_eV": -4.1, "upper_mark_eV": -0.8}, "As 4s": {"electrons_per_atom": 1.7, "centre_eV": -12.57, "lower_mark_eV": -14.0, "upper_mark_eV": -4.7}, "As 4p": {"electrons_per_atom": 3.8, "centre_eV": -5.66, "lower_mark_eV": -7.8, "upper_mark_eV": -2.0}}, "states_at_the_fermi_level_per_eV_per_atom": 0.54, "mean_states_per_eV_per_atom_in_ranges_from_the_fermi_level": {"−1.5 to 0 eV": 1.73, "−0.3 to 0 eV": 0.53, "0 to 0.3 eV": 0.57, "0 to 1.5 eV": 0.47}, "shares_at_the_fermi_level_percent": {"Ni 3d": 75, "Mn 3d": 6, "As 4p": 5, "As 4s": 1, "the rest": 13}, "states_at_the_fermi_level_per_eV_per_atom_of_its_element": {"Mn 3d": 0.2, "Ni 3d": 0.54, "As 4s": 0.035, "As 4p": 0.33}}, "structure": {"cell": {"a": 3.554, "c": 10.647}, "sites": [["Mn", "2g", 0, 0, 0.3354], ["Ni", "1c", 0.5, 0.5, 0], ["Ni", "2e", 0, 0.5, 0.5], ["Ni", "2h", 0.5, 0.5, 0.3322], ["Ni", "4i", 0, 0.5, 0.1666], ["As", "1a", 0, 0, 0]], "relaxed_in": "r²SCAN", "starting_structure": "a calculated one from the Alexandria database"}, "ground_state": {"method": "r²SCAN", "program": "our DFT code", "energy_above_hull_meV_per_atom": 14, "magnetic_order": "ferromagnetic"}, "notes_on_the_results": {"notes": ["Within 1.5 eV of the Fermi level the density of states, per eV and atom and averaged over about 0.1 eV, is highest (3.07) at −1.05 eV. Within 1.5 eV of the Fermi level it is lowest (0.28) at +1.30 eV."]}, "run_times": {"this_property": ["Our DFT code, r²SCAN single point with density of states (12 atoms, 400 k-points, 2,527-point k-mesh for the density of states, spin-polarised): 63 s on 16 vCPUs (AMD EPYC)."]}}